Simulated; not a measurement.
{"formula": "KVO2(SO4)·3H2O", "space_group": "P2_1", "property": "surface energy and band edges", "of": {"face": "(1 0 0)", "termination": "O, with H at 0.23 Å, 2 O at 0.67 Å and S at 0.88 Å beneath it as cut"}, "method": {"name": "r²SCAN on a slab, with HSE06 for the band edges that are marked so", "program": "dft", "known_error": "In our tests on ten faces, ionisation energies were on average 0.4 eV off in HSE06 and 0.8 in r²SCAN, and up to 1.1 and 1.7 too low (MgO), and seven faces' affinities 0.3 and 0.4 eV off on average, and up to 0.9 and 1.2; the surface energy is untested."}, "notes": ["The band edges are the crystal's own, and leave out the face's states in the gap.", "The cut isn't flat, but goes round some atoms.", "The cut breaks 3.2 K–O (2.90 Å) and 3.2 V–O (1.99 Å) bonds per nm², besides 6.3 H···O (1.80 to 1.88 Å) hydrogen bonds, for the two new faces together.", "The slab is bare and stoichiometric. A learned potential (PET-OMat) chose its cut and starting positions, from which r²SCAN relaxed it, with its middle held. A reconstruction may have been missed.", "The remaining notes are on the crystal's structure and ground state.", "In a chromate or an alkali metal's vanadate, the gap in r²SCAN can be too wide, as four were by 15 to 23% in our tests."], "caution": "Some of these results are doubtful; see the notes after them.", "structure": {"cell": {"a": 6.199, "b": 9.666, "c": 6.536, "beta": 107.1}, "sites": [["K", "2a", 0.1963, 0, 0.1868], ["V", "2a", 0.1162, 0.3459, 0.3747], ["H", "2a", 0.0368, 0.1131, 0.6584], ["H", "2a", 0.1841, 0.6174, 0.2606], ["H", "2a", 0.2677, 0.5583, 0.6941], ["H", "2a", 0.3095, 0.4229, 0.8201], ["H", "2a", 0.3914, 0.6937, 0.0764], ["H", "2a", 0.4722, 0.2015, 0.6862], ["S", "2a", 0.4189, 0.8516, 0.7338], ["O", "2a", 0.0418, 0.2903, 0.1325], ["O", "2a", 0.0571, 0.5579, 0.2744], ["O", "2a", 0.1834, 0.2048, 0.5209], ["O", "2a", 0.1849, 0.8739, 0.5833], ["O", "2a", 0.2059, 0.4654, 0.6939], ["O", "2a", 0.3765, 0.716, 0.2162], ["O", "2a", 0.4328, 0.3993, 0.3982], ["O", "2a", 0.4535, 0.7044, 0.7852], ["O", "2a", 0.4555, 0.9378, 0.9228]], "relaxed_in": "r²SCAN", "starting_structure": "a calculated one from the Materials Project", "slab": {"atoms": 108, "thickness_A": 17.8, "surface_cell": {"a": 6.54, "b": 9.67, "gamma": 90.0}}}, "values": {"surface_energy_J_per_m2": 0.34, "ionisation_energy_eV": 7.94, "electron_affinity_eV": 4.64, "ionisation_energy_hse06_eV": 8.82, "electron_affinity_hse06_eV": 4.14, "gap_at_face_eV": 2.69, "filled_surface_states_above_valence_top_eV": 0.6, "tensile_surface_stress_averaged_over_directions_N_per_m": 0.4, "outer_atoms_move_out_from_slab_middle_A": {"O": -0.04}}, "ground_state": {"method": "r²SCAN", "program": "dft", "energy_above_hull_meV_per_atom": 3, "magnetic_order": "none"}, "notes_on_the_results": {"notes": ["Relaxing moves H atoms by up to 2.0 Å, so the values are of a face that has rearranged, and may no longer end as it was cut."]}, "run_times": {"this_property": ["The learned potential PET-OMat, first guess at the structure, which DFT may not use (36 atoms): 19 s on 4 vCPUs (AMD EPYC).", "The learned potential PET-OMat, screening and relaxations of candidate slabs, 5 runs: from 2.9 min (at most 128 atoms, 1 face) to 18 min (at most 128 atoms, 12 faces) on 16 vCPUs, summing to 34 min.", "r²SCAN relaxation in a fixed cell, 6 runs (cell with vacuum): from 40 s (72 atoms, 6 k-points, 8 steps) to 91 s (108 atoms, 9 k-points, 9 steps) on 16 vCPUs (AMD EPYC), summing to 6.2 min.", "r²SCAN single point, 16 runs: from 11 s (36 atoms, 48 k-points) to 3.9 min (108 atoms, 81 k-points, cell with vacuum) on 16 vCPUs (AMD EPYC), summing to 11 min.", "r²SCAN single point with band energies, 3 runs (108 atoms, cell with vacuum): from 61 s (12 k-points, bands at 14 k-points) to 1.7 min (25 k-points, bands at 20 k-points) on 16 vCPUs (AMD EPYC), summing to 3.8 min.", "r²SCAN single point with band energies, 2 runs (36 atoms, bands at 1 k-point): 21 s (20 k-points) and 22 s (24 k-points) on 4 vCPUs (AMD EPYC).", "HSE06 single point with band energies (36 atoms, 20 k-points, bands at 3 k-points): 26 s on 16 vCPUs (AMD EPYC).", "HSE06 single point, 3 runs (72 atoms, cell with vacuum): from 54 s (4 k-points) to 99 s (9 k-points) on 16 vCPUs (AMD EPYC), summing to 3.7 min.", "Together these used 16 vCPU-hours.", "These runs were for 3 cuts of its faces together."]}}